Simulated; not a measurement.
{"formula": "CaMg4Cu", "space_group": "Pmma", "property": "Bader charges", "method": {"name": "r²SCAN, with Bader's analysis of the density", "program": "our DFT code", "known_error": "In our tests on over 100 crystals, our DFT code's and VASP's mean charges of an element differed by 0.01 e in the median, and by about 0.3 e at most, in perchlorates, where our DFT code's match a calculation with all the electrons."}, "notes": ["Sites are numbered by element in the order of the structure's list, and are given only where an element's atoms differ by 0.05 e or more.", "A Bader charge is not an oxidation state: in a salt it's usually smaller, and in an alloy it also counts how the atoms share the space.", "Our own script averages the atoms' charges, and gives any maximum of the density on a bond between two like atoms of a non-metal or metalloid to those atoms.", "Electrons between the atoms, as in an electride, count as an atom's unless the density has a maximum there."], "structure": {"cell": {"a": 8.701, "b": 4.213, "c": 7.571}, "sites": [["Ca", "2e", 0.25, 0, 0.4045], ["Mg", "2a", 0, 0, 0], ["Mg", "2f", 0.25, 0.5, 0.0459], ["Mg", "4j", 0.0656, 0.5, 0.6998], ["Cu", "2e", 0.25, 0, 0.8038]], "relaxed_in": "r²SCAN", "starting_structure": "a calculated one from the Alexandria database"}, "values": {"mean_charges_e": {"Ca": 1.28, "Mg": 0.67, "Cu": -3.95}, "charges_of_unlike_sites_e": {"Mg1": 1.11, "Mg2": 0.44, "Mg3": 0.56}, "mean_basin_volumes_Å3": {"Ca": 17.3, "Mg": 17.5, "Cu": 51.6}}, "ground_state": {"method": "r²SCAN", "program": "our DFT code", "energy_above_hull_meV_per_atom": 25, "magnetic_order": "none"}, "run_times": {"this_property": ["Our DFT code, r²SCAN single point with Bader charges (12 atoms, 320 k-points): 12 s on 16 vCPUs (AMD EPYC)."]}}